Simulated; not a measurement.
{"formula": "Ni3Mn2W(PO4)6", "space_group": "P1", "property": "magnetic ground state among collinear orders", "method": {"name": "r²SCAN+U (U = 2.4 eV on Ni, 1.7 eV on Mn and 3 eV on W)", "program": "dft", "known_error": "On oxides and halides with a U in our tests, it told rightly whether a magnet has a net moment or is an antiferromagnet in 158 of 184, missed measured ordered moments by 0.3 μB on average, and gave an order to 10 of 11 that really have none. Its competing phases and elements may have used any of our builds. Put on one zero, their energies agreed within 0.13 meV per atom in nine of ten, but about one magnetic run in fifty ended in another state."}, "notes": ["The moments are spins alone, and a site's is that within a sphere whose radius is about 0.4 of its atom's shortest bond.", "A label such as Ni2 counts that element's sites, in the structure's order.", "The values with spin–orbit coupling rest on a further run, with no atom moved and the spins started along c. All the others leave it out.", "In our tests on oxides, the gap in r²SCAN with a U missed measured ones by 0.5 eV on average, and was about as often too wide as too narrow.", "With a U, an order of the d orbitals can distort a crystal far more than it really does."], "caution": "Some of these results are doubtful; see the notes after them.", "values": {"magnetic_order": "ferromagnetic", "kind_of_order_is_decided_in_this_method": true, "net_moment_μB_per_formula_unit": 14.0, "magnetisation_T": 0.37, "site_moments_μB": {"Ni2": 1.52, "Ni1": 1.72, "Ni3": 1.59, "Mn2": 3.71, "Mn1": 4.22, "O18": 0.05, "O4": -0.11, "O2": 0.05, "O14": -0.03, "O23": -0.07, "O19": -0.04}, "with_spin_orbit": {"sizes_of_spin_moments_μB": {"Ni": {"from": 1.52, "to": 1.72}, "Mn": {"from": 3.7, "to": 4.22}}, "net_spin_moment_μB_per_formula_unit": 14.0}, "without_it_on_the_same_k_points": {"sizes_of_spin_moments_μB": {"Ni": {"from": 1.52, "to": 1.72}, "Mn": {"from": 3.71, "to": 4.22}}, "net_spin_moment_μB_per_formula_unit": 14.0}, "list_of_orders": [{"order": "parallel spins", "energy_meV_per_magnetic_atom": 0}, {"order": "spins opposed in all of the Mn–Ni pairs at 2.84 Å, none at 2.96 Å, none of the Ni–Ni pairs at 4.45 Å and 2/3 of the Mn–Ni pairs at 4.98 Å", "energy_meV_per_magnetic_atom": 2.4}, {"order": "spins opposed in none of the Mn–Ni pairs at 2.84 Å, half at 2.96 Å, all of the Ni–Ni pairs at 4.45 Å and 1/3 of the Mn–Ni pairs at 4.98 Å", "energy_meV_per_magnetic_atom": 4.6}, {"order": "Mn opposed to Ni (spins opposed in all of the Mn–Ni pairs at 2.84 Å, all at 2.96 Å, none of the Ni–Ni pairs at 4.45 Å and all of the Mn–Ni pairs at 4.98 Å)", "energy_meV_per_magnetic_atom": 69}]}, "structure": {"cell": {"a": 8.4, "b": 8.438, "c": 8.56, "alpha": 118.81, "beta": 91.17, "gamma": 118.85}, "sites": [["Ni", "1a", 0, 0, 0], ["Ni", "1a", 0.2219, 0.5798, 0.7877], ["Ni", "1a", 0.7209, 0.5786, 0.2893], ["Mn", "1a", 0.3571, 0.3052, 0.6644], ["Mn", "1a", 0.8566, 0.2879, 0.1409], ["W", "1a", 0.5055, 0.0022, 0.4991], ["P", "1a", 0.1081, 0.7882, 0.603], ["P", "1a", 0.3103, 0.4933, 0.1032], ["P", "1a", 0.41, 0.0798, 0.1753], ["P", "1a", 0.6184, 0.781, 0.6887], ["P", "1a", 0.8272, 0.4941, 0.8946], ["P", "1a", 0.9115, 0.0811, 0.387], ["O", "1a", 0.0701, 0.9277, 0.7645], ["O", "1a", 0.1026, 0.2571, 0.5456], ["O", "1a", 0.1123, 0.3433, 0.1059], ["O", "1a", 0.1743, 0.661, 0.627], ["O", "1a", 0.2533, 0.1137, 0.1603], ["O", "1a", 0.2738, 0.9592, 0.5673], ["O", "1a", 0.2966, 0.4645, 0.9121], ["O", "1a", 0.3706, 0.7332, 0.2645], ["O", "1a", 0.3732, 0.864, 0.0302], ["O", "1a", 0.4472, 0.1202, 0.3814], ["O", "1a", 0.455, 0.6113, 0.7099], ["O", "1a", 0.4635, 0.4676, 0.1523], ["O", "1a", 0.5361, 0.8823, 0.6209], ["O", "1a", 0.6129, 0.2586, 0.1971], ["O", "1a", 0.6181, 0.2934, 0.7326], ["O", "1a", 0.6846, 0.6708, 0.5378], ["O", "1a", 0.7436, 0.0933, 0.467], ["O", "1a", 0.7713, 0.9815, 0.8783], ["O", "1a", 0.8135, 0.4557, 0.0566], ["O", "1a", 0.8386, 0.6952, 0.9426], ["O", "1a", 0.8636, 0.8584, 0.3135], ["O", "1a", 0.8959, 0.1216, 0.2312], ["O", "1a", 0.9512, 0.6135, 0.4076], ["O", "1a", 0.9729, 0.4585, 0.8175]], "relaxed_in": "r²SCAN+U (U = 2.4 eV on Ni, 1.7 eV on Mn and 3 eV on W)", "starting_structure": "a calculated one from the Materials Project"}, "ground_state": {"method": "r²SCAN+U", "program": "dft", "energy_above_hull_meV_per_atom": 110}, "notes_on_the_results": {"notes": ["By their coarse meshes of k-points, the list's energies can be several meV off.", "The crystal's relaxation began in space group R3 with 36 atoms in the primitive cell, and didn't keep that symmetry.", "This is the lowest state found from 42 collinear starts. The list's distances and energies, per Ni or Mn atom, are from rougher runs with fewer k-points, on the structure to which parallel spins first relaxed. With the two compared states relaxed and with the full k-points, the best other state (spins opposed in none of the Mn–Ni pairs at 2.84 Å, none at 2.96 Å, all of Ni–Ni at 4.45 Å and 5/9 of Mn–Ni at 4.98 Å) lies 2.5 meV per Ni or Mn atom higher. The list leaves out further states, from +6.7 up.", "Parallel spins gain 5.4 meV per Ni or Mn atom by a distortion that changes the crystal's symmetry, to which an opposed order led, and the comparison allows for that.", "The electrons with a U may settle in several states, and this is the lowest that a search found in this cell. The orbitals with a U have less symmetry than the starting structure, and the atoms were free to follow.", "The ground state's band edges weren't searched for again with spin–orbit coupling, so its gap with that may be too wide."]}}